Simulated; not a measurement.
{"formula": "Cs3Er2NpS6", "space_group": "C2/m", "property": "refractive index and optical absorption", "method": {"name": "r²SCAN+rVV10 by independent particles, moved to HSE06's gap, without excitons, local fields, phonons or spin–orbit coupling", "program": "Our DFT code (and our DFT code for the ground state's spin–orbit coupling)", "known_error": "We have no test on magnets or with 4f electrons held in the core, and in our tests on 54 other crystals with direct gaps over 1.2 eV, it missed the refractive index measured below the gap by 3% on average."}, "notes": ["Spin–orbit coupling, which is left out, splits a partly filled f shell, and may change the gap and this spectrum markedly.", "The onsets share the error of HSE06's gap. We have no test on such magnets, and in our tests on four magnetic dioxides of actinides HSE06 missed the measured gap by 0.3 eV on average.", "The remaining notes are on the crystal's structure and ground state.", "Er is calculated as trivalent, with its 4f electrons held in the core, so their moment and levels are left out. Its PAW file is pslibrary's, regenerated with an added f projector that was set by agreement with VASP.", "A partly filled 5f shell has several states in r²SCAN, and a calculation can end in one that is up to 0.1 eV per atom above the lowest, with another gap and another ranking of the magnetic orders.", "The ground state's moments on neptunium are the spins alone, without the orbital moments that spin–orbit coupling brings. The real moments on neptunium, and their order, may be quite different, or they may vanish.", "r²SCAN puts the filled 5f levels of neptunium too high and the empty ones too low, so the real gap may be much wider than r²SCAN's.", "With spin–orbit coupling a gap in r²SCAN+rVV10 is usually too narrow, so it needn't be nearer the real one than the gap without.", "r²SCAN+rVV10 can choose the wrong magnetic order, or give one to a crystal that really has none."], "values": {"refractive_index_at_long_wavelengths": 2.23, "electronic_permittivity": 4.97, "refractive_index_at_589_nm": 2.44, "refractive_index_at_589_nm_by_polarisation": {"perpendicular to the ab plane": 2.24, "along b": 2.53, "along a": 2.54}, "birefringence_at_long_wavelengths": 0.148, "birefringence_at_589_nm": 0.294, "abbe_number": null, "onset_of_direct_absorption_at_1_per_μm_eV": 1.9, "onset_above_band_gap_eV": 0.09, "onset_of_direct_absorption_at_10_per_μm_eV": 3.99, "direct_absorption_at_589_nm_per_μm": 3.8, "efficiency_of_an_ideal_solar_cell_0.5_μm_thick_by_direct_absorption_percent": 23.9}, "structure": {"cell": {"a": 7.054, "b": 12.217, "c": 8.347, "beta": 106.36}, "sites": [["Cs", "2a", 0, 0, 0], ["Cs", "4g", 0, 0.3343, 0], ["Er", "4h", 0, 0.1667, 0.5], ["Np", "2d", 0, 0.5, 0.5], ["S", "4i", 0.2179, 0, 0.6821], ["S", "8j", 0.2323, 0.3286, 0.6826]], "relaxed_in": "r²SCAN+rVV10", "starting_structure": "a calculated one from the Alexandria database"}, "ground_state": {"method": "r²SCAN+rVV10", "program": "Our DFT code, and our DFT code for spin–orbit coupling", "energy_above_hull_meV_per_atom": 6, "magnetic_order_without_4f_moments": "antiferromagnetic"}, "notes_on_the_results": {"notes": ["Every transition is moved up by 0.88 eV, which makes the least direct gap 1.82 eV, as in HSE06. That is also its band gap, to within 0.02 eV.", "The transition across r²SCAN+rVV10's least direct gap is weak: its Kane energy 2|p|²/m is 0.14 eV, as a mean over polarisations. The first transition at that point whose mean Kane energy is 1 eV or more lies 2.07 eV higher.", "Some polarisation reaches 1 per μm at 1.85 eV, and at 2.30 eV all of them do, a spread of 0.45 eV. The first polarisation lies along b and the last perpendicular to the ab plane, 90° apart.", "Up to 9 eV, the mean ε₂, smoothed by 0.1 eV, has peaks of 1.2 at 2.6 eV, 4.9 at 5.6 eV and 7.7 at 8.2 eV.", "Light of 589 nm lies above the direct gap, so the index there is the real part of a complex one, which we haven't tested and which can change fast with the wavelength. The mean index doesn't rise from 656 nm to 486, where it is 2.46 and 2.35, so it has no Abbe number.", "The mean indices, the absorption, its onsets and the efficiency are from n and k averaged over the three principal polarisations, whose permittivities are the eigenvalues of the complex tensor. The electronic permittivity is the mean of those eigenvalues in the static limit, and so needn't be the mean index squared. At 589 nm the three polarisations have indices of 2.24, 2.53 and 2.54, and coefficients 4πk/λ of 0.44, 5.3 and 5.7 per μm. The onsets that are given for single polarisations are for linear ones, which needn't be these. Where the polarisations differ much, a real film or powder can be far from their mean, depending on its grains' size and orientation.", "Sunlight (AM1.5G) offers 19.3 mA/cm² above the band gap of 1.81 eV, of which a film 500 nm thick on a mirror, with no reflection at its front, absorbs 17.2. With only the radiative loss of a perfect absorber with that gap, a film's efficiency would be 23.9%.", "In a magnet one shift for all transitions is crude, and those within an ion's own shell, which colour many such crystals, are missing. With Np, spin–orbit coupling could lower the edge by anything from almost nothing to about 1.2 eV, and no value from this spectrum is corrected for that. If p, d or f levels of Np form a band edge, spin–orbit coupling mixes them, which can brighten a weak or forbidden transition, though not one that parity forbids, and can shrink the spread between polarisations. The 4f electrons of Er are held in the core, so every transition from or to them is missing, and the real crystal can absorb light below these onsets. r²SCAN+rVV10 misplaces the f levels of Np, so the transitions from or to them are unreliable.", "The remaining notes are on the crystal's structure and ground state.", "The earlier builds can't add it with PAW files that hold 4f electrons in the core. The runs started from the ground state's moments, but not from its filling of the f orbitals, and may have ended in another. The two runs' gaps are 0.73 eV with the coupling and 0.96 eV without it, and the gap that is given adds that change to the ground state's own. The run with the coupling was started afresh, and also from the state without it. The starts ended within 0.1 meV per atom of each other, and the first is given. The spins' common axis was held where it started, and another may be lower in energy."]}, "run_times": {"this_property": ["Our DFT code, HSE06 single point with band energies, 2 runs (24 atoms, 12 k-points, bands at 7 k-points, spin-polarised): 9.0 to 15 min each on 32 vCPUs (AMD EPYC).", "Our DFT code, PBEsol+U single point, 2 runs (24 atoms, 4 k-points, spin-polarised): 9 to 28 s each on 4 vCPUs (AMD EPYC).", "Our DFT code, PBEsol+U single point (24 atoms, 4 k-points, spin-polarised): 54 s on 16 vCPUs (AMD EPYC).", "Our DFT code, PBEsol+U search for the lowest filling of the orbitals (24 atoms, 4 k-points, spin-polarised, light settings): 23 s on 4 vCPUs (AMD EPYC).", "Our DFT code, r²SCAN+rVV10 single point with independent-particle optics, 2 runs (24 atoms, 64 k-points, spin-polarised): 13 min (1 k-point for the optics, 82 empty bands) and 69 min (166 empty bands, k·p interpolation between the k-points) on 16 vCPUs (Intel Xeon).", "Together these used 35 vCPU-hours."]}}